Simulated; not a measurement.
{"formula": "Fr2LiBiBr6", "space_group": "Fm-3m", "property": "phonon spectrum", "method": {"name": "harmonic phonons by finite displacements in r²SCAN+rVV10", "program": "The DFT code for the forces and phonopy 4.13 for the interpolation, with our own scripts for the force constants and sums", "known_error": "In our tests of r²SCAN on insulators without moments, the highest optical frequency at Γ, without any longitudinal shift, was typically 1.3% from the measured one (91 crystals) and the entropy at 298 K 1.2% (62), with nine in ten within about 6 and 4%, but one soft polar mode was 30% too low."}, "notes": ["The force constants are from frozen waves at 6 distinct wavevectors, on a superlattice that is at least 22 Å across.", "The LO–TO splitting is from Born charges and ε∞ found by perturbation theory with r²SCAN.", "The optical frequencies at Γ are without the shift of the longitudinal modes.", "The sums over the modes are given whether or not the crystal survives to each temperature, and leave out anharmonicity and thermal expansion.", "An instability between the calculated wavevectors could be missed, as could a weak one to a uniform strain.", "The Debye temperature is that of a Debye spectrum with the same mean frequency, and can lie far from the usual one, which rests on the sound waves.", "The dispersion's lines are in the reciprocal axes of the conventional cell, and run from Γ up to the wave that doubles the primitive cell. A point with * is interpolated, which is least sure for the lowest branches, and can make a real mode imaginary. At ζ = 0 the longitudinal modes have their shift for that direction.", "The vibrations are calculated without spin–orbit coupling, which can shift them with such heavy atoms.", "The remaining notes are on the crystal's structure and ground state.", "Nearly all the compounds of Fr from which the hull is built are copies of like elements' compounds, so a missing competing phase is likelier than usual.", "Without spin–orbit coupling, the gap in r²SCAN+rVV10 of a compound of Pb, Bi or Po can be far wider than the real one, as it is in PbTe and Bi₂Te₃.", "With spin–orbit coupling a gap in r²SCAN+rVV10 is usually too narrow, so it needn't be nearer the real one than the gap without."], "values": {"has_imaginary_modes": false, "highest_frequency_cm-1": 243, "optical_frequencies_at_gamma_cm-1": [26, 26, 26, 36, 36, 36, 43, 43, 43, 55, 55, 55, 65, 65, 65, 78, 78, 78, 123, 123, 123, 135, 135, 175, 202, 202, 202], "highest_longitudinal_frequency_at_gamma_cm-1": 236, "frequencies_at_zone_boundary_cm-1": {"L": [26, 26, 31, 31, 36, 39, 43, 43, 43, 45, 47, 47, 59, 60, 60, 70, 70, 71, 71, 75, 80, 119, 119, 143, 143, 156, 179, 197, 197, 243], "X": [28, 32, 32, 33, 33, 35, 41, 41, 46, 51, 58, 58, 58, 59, 59, 63, 63, 65, 65, 65, 81, 123, 123, 125, 136, 159, 169, 199, 199, 199]}, "dispersion_cm-1": {"(ζ, 0, 0)": {"ζ = 0": [0, 0, 0, 26, 26, 26, 35, 35, 35, 43, 43, 44, 55, 55, 55, 65, 65, 78, 78, 78, 78, 123, 123, 135, 135, 171, 175, 202, 202, 236], "ζ = 1/2": [21, 21, 27, 32, 34, 34, 36, 40, 40, 43, 43, 56, 57, 57, 57, 66, 66, 72, 74, 74, 80, 123, 123, 136, 138, 153, 174, 200, 200, 226], "ζ = 1": [28, 32, 32, 33, 33, 35, 41, 41, 46, 51, 58, 58, 58, 59, 59, 63, 63, 65, 65, 65, 81, 123, 123, 125, 136, 159, 169, 199, 199, 199]}, "(ζ, ζ, 0)": {"ζ = 0": [0, 0, 0, 26, 26, 26, 35, 35, 35, 43, 43, 44, 55, 55, 55, 65, 65, 78, 78, 78, 78, 123, 123, 135, 135, 171, 175, 202, 202, 236], "ζ = 1/2": [25, 28, 32, 33, 36, 38, 40, 41, 43, 46, 47, 54, 54, 58, 64, 65, 66, 71, 74, 76, 77, 119, 123, 137, 143, 155, 174, 197, 199, 232], "ζ = 1": [28, 32, 32, 33, 33, 35, 41, 41, 46, 51, 58, 58, 58, 59, 59, 63, 63, 65, 65, 65, 81, 123, 123, 125, 136, 159, 169, 199, 199, 199]}, "(ζ, ζ, ζ)": {"ζ = 0": [0, 0, 0, 26, 26, 26, 35, 35, 35, 43, 43, 44, 55, 55, 55, 65, 65, 78, 78, 78, 78, 123, 123, 135, 135, 171, 175, 202, 202, 236], "ζ = 1/4*": [16, 16, 30, 32, 32, 33, 36, 37, 37, 47, 47, 48, 52, 58, 58, 66, 66, 76, 76, 77, 80, 121, 121, 141, 141, 163, 177, 197, 197, 237], "ζ = 1/2": [26, 26, 31, 31, 36, 39, 43, 43, 43, 45, 47, 47, 59, 60, 60, 70, 70, 71, 71, 75, 80, 119, 119, 143, 143, 156, 179, 197, 197, 243]}}, "density_of_states": {"bin_width_cm-1": 20, "percent_of_modes": [1, 22, 24, 22, 0, 3, 7, 7, 4, 5, 3, 2, 0]}, "mean_frequency_cm-1": 84, "mean_frequency_by_element_cm-1": {"Fr": 37, "Li": 196, "Bi": 87, "Br": 81}, "debye_temperature_of_the_mean_frequency_K": 162, "widest_gap_cm-1": 37, "branch_groups": [{"branches": 21, "range_cm-1": [0, 81], "kinetic_energy_percent": {"Br": 62, "Fr": 28}}, {"branches": 4, "range_cm-1": [118, 144], "kinetic_energy_percent": {"Br": 76, "Bi": 19}}, {"branches": 2, "range_cm-1": [151, 179], "kinetic_energy_percent": {"Br": 81}}, {"branches": 3, "range_cm-1": [195, 243], "kinetic_energy_percent": {"Li": 85}}], "zero_point_energy_meV_per_atom": 15.7, "vibrational_free_energy_meV_per_atom": {"50 K": 13, "100 K": 2, "200 K": -35, "298 K": -85, "600 K": -280, "1000 K": -599}, "vibrational_entropy_J_per_K_mol_atoms": {"50 K": 14.1, "100 K": 27.3, "200 K": 43.2, "298 K": 52.8, "600 K": 70.1, "1000 K": 82.8}, "isochoric_heat_capacity_J_per_K_mol_atoms": {"50 K": 16.3, "100 K": 21.5, "200 K": 23.9, "298 K": 24.5, "600 K": 24.8, "1000 K": 24.9}, "isochoric_specific_heat_at_298_K_J_per_g_K": 0.214, "mean_on_site_force_constant_N_per_m": {"Fr": 20, "Li": 16, "Bi": 124, "Br": 40}, "rms_displacement_along_one_axis_at_298_K_Å": {"Fr": 0.173, "Li": 0.2, "Bi": 0.119, "Br": 0.176}, "rms_displacement_along_one_axis_at_0_K_Å": {"Fr": 0.047, "Li": 0.115, "Bi": 0.036, "Br": 0.058}}, "structure": {"cell": {"a": 11.126}, "sites": [["Fr", "8c", 0.25, 0.25, 0.25], ["Li", "4a", 0, 0, 0], ["Bi", "4b", 0.5, 0.5, 0.5], ["Br", "24e", 0.2444, 0, 0]], "relaxed_in": "r²SCAN+rVV10", "starting_structure": "a guess, made by putting other elements into another crystal's structure, with its cell estimated from like compounds, by learned potentials and a fit to DFT's volumes"}, "ground_state": {"method": "r²SCAN+rVV10", "program": "dft", "energy_above_hull_meV_per_atom": 0, "magnetic_order": "none"}, "notes_on_the_results": {"notes": ["The zone's boundary is listed only where a wave doubles the cell. The softest mode there has 52% of its kinetic energy on Fr, 36% on Br and 13% on Bi, and moves the atoms mostly across the wavevector. Fr moves furthest."]}, "run_times": {"this_property": ["r²SCAN+rVV10 single point (10 atoms, 4×4×4 k-mesh): 21 s on 4 vCPUs (AMD EPYC).", "r²SCAN+rVV10 single point, 24 runs: from 80 s (10 atoms, 4×4×4 k-mesh) to 6.3 min (40 atoms, 16 k-points) on 16 vCPUs, summing to 88 min.", "r²SCAN DFPT permittivity and Born charges with their ground state (10 atoms, 3×3×3 k-mesh, 4×4×4 k-mesh for the field's response in a reduced basis, 8×8×8 k-mesh for the sum of the electric susceptibility): 2.2 min on 4 vCPUs (AMD EPYC).", "phonopy, phonon spectrum and thermal properties from given force constants (10 atoms): 3 s on 4 vCPUs (AMD EPYC).", "phonopy, phonon density of states from given force constants (10 atoms): 3 s on 4 vCPUs (AMD EPYC).", "phonopy, phonon dispersion from given force constants (10 atoms): 2 s on 4 vCPUs (AMD EPYC).", "Together these used 24 vCPU-hours."]}}